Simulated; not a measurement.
{"formula": "Sr5Si2I2", "space_group": "Cmce", "property": "relaxed structure and formation energy", "method": {"name": "r²SCAN+rVV10", "program": "dft"}, "notes": ["A learned potential took the relaxation's first steps, and DFT finished it. No distortion of lower symmetry was looked for, except any that an order of spins or orbitals brings, so the crystal may be unstable against one.", "The values with spin–orbit coupling rest on a further run, with no atom moved. All the others leave it out.", "The hull is built from a list of measured and predicted phases of these elements, in the same method. Most of those were relaxed by a learned potential and then loosely by DFT, which in a few left the potential's cell as it was.", "A label such as Sr1 counts that element's sites, in the structure's order.", "Our list of phases has no other structure of this formula, so none was compared."], "caution": "Some of these results are doubtful; see the notes after them.", "structure": {"cell": {"a": 16.497, "b": 8.886, "c": 8.901}, "sites": [["Sr", "4a", 0, 0, 0], ["Sr", "16g", 0.1097, 0.1438, 0.3574], ["Si", "8f", 0, 0.1609, 0.6605], ["I", "8d", 0.2091, 0, 0]], "relaxed_in": "r²SCAN+rVV10", "before_relaxation": {"source": "a calculated one from the Alexandria database", "space_group": "Cmce", "cell": {"a": 16.789, "b": 8.937, "c": 8.956}, "sites": [["Sr", "4a", 0, 0, 0], ["Sr", "16g", 0.1083, 0.1445, 0.3566], ["Si", "8f", 0, 0.1599, 0.6596], ["I", "8d", 0.2091, 0, 0]]}}, "values": {"formation_energy_eV_per_atom": -0.966, "energy_above_hull_meV_per_atom": 40, "cohesive_energy_eV_per_atom": 3.44, "band_gap_eV": 0.28, "gap_is_direct": true, "least_direct_gap_eV": 0.28, "density_g_per_cm3": 3.81, "volume_Å3_per_atom": 36.24, "magnetic_order": "none", "formation_energy_with_spin_orbit_eV_per_atom": -0.959, "band_gap_with_spin_orbit_eV": 0.26, "least_direct_gap_with_spin_orbit_eV": 0.26, "dimensions_of_bonding": 3, "is_polar": false, "nearest_neighbours_Å": {"Sr–Si": 3.06, "Sr–I": 3.45}, "neighbours": {"Sr1": "4 Si (2 at 3.33 and 2 at 3.34 Å), 2 I at 3.45 Å and 8 Sr (4 at 3.86 and 4 at 3.88 Å)", "Sr2": "3 Si (1 at 3.06, 1 at 3.25 and 1 at 3.26 Å), 3 I (1 at 3.49, 1 at 3.78 and 1 at 3.80 Å) and 4 Sr at 3.60 to 3.88 Å", "Si": "8 Sr at 3.06 to 3.34 Å", "I": "7 Sr at 3.45 to 3.80 Å"}, "lowest_mixture_of_other_formulas": [{"formula": "Sr3SiI2", "space_group": "Fddd", "share_of_atoms": 0.667, "formation_energy_eV_per_atom": -1.268, "structure_is_by_analogy": true}, {"formula": "Sr2Si", "space_group": "Pnma", "share_of_atoms": 0.333, "formation_energy_eV_per_atom": -0.48, "structure_is_from": "the Materials Project"}], "energy_above_that_mixture_meV_per_atom": 40}, "notes_on_the_results": {"notes": ["With a gap as narrow as this crystal's, r²SCAN+rVV10 can put the wrong valley lowest, as it does in Ge.", "Through its 2 I, Sr1 shares corners with 12 Sr (Sr–I–Sr 64 to 149°). Through its 3 I, Sr2 shares edges with 2 Sr, and corners with 14 Sr (Sr–I–Sr 62 to 149°). That count leaves out Si.", "The formation energy is relative to fcc Sr (ferromagnetic in r²SCAN+rVV10, unlike the real metal; the moments lower that metal by about 8 meV per Sr atom), diamond Si and solid I₂.", "No moments survive from a start with parallel spins.", "The band gap is direct, at Γ.", "Spin–orbit coupling changes the gap by at most a third, and on average narrows the direct gaps by under a third of the least one, so the bands are taken not to be inverted by it.", "In r²SCAN+rVV10, a gap as narrow as this crystal's is often half the real one, or less."], "on_the_method": {"known_error": "On compounds with a large volume per atom in our tests, it missed measured formation enthalpies by 0.06 eV per atom and volumes by 1.7% on average. Its competing phases and elements may have used any of our builds. Put on one zero, their energies agreed within 0.13 meV per atom in nine of ten, but about one magnetic run in fifty ended in another state."}}, "run_times": {"relaxation_and_ground_state": ["The learned potential PET-MAD, first guess at the structure, which DFT may not use (18 atoms): 14 s on 4 vCPUs (AMD EPYC).", "r²SCAN+rVV10 single point, 2 runs (18 atoms, 3×3×3 k-mesh, spin-polarised): 10 s (light settings) and 17 s on 16 vCPUs (Intel Xeon).", "r²SCAN+rVV10 single point, 2 runs (18 atoms, 3×3×3 k-mesh): 11 s (light settings) and 15 s on 4 vCPUs (Intel Xeon).", "r²SCAN+rVV10 relaxation, 2 runs (18 atoms): 19 s (72 k-points, 2 steps) and 23 s (36 k-points, 6 steps) on 16 vCPUs (Intel Xeon).", "r²SCAN+rVV10 single point with band energies, 2 runs (18 atoms, 36 k-points): 11 s (bands at 4 k-points) and 38 s (bands at 63 k-points) on 16 vCPUs (Intel Xeon).", "r²SCAN+rVV10+SOC single point with band energies, 2 runs (18 atoms, 3×3×3 k-mesh): 29 s (with a search for the band edges over many further k-points) and 33 s (bands at 10 k-points) on 16 vCPUs (Intel Xeon).", "Together these used 51 vCPU-minutes."]}}